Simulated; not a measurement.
{"material": "amorphous Si₀.₆Hf₀.₄O₂ on 3C-SiC", "family": "amorphous insulators on silicon, germanium and other cubic channels", "design": {"channel": "3C-SiC", "host": "Si", "guest": "Hf", "share": 0.4, "nitrogen": 0}, "what": "one periodic stack of amorphous Si₀.₆Hf₀.₄O₂ and 3C-SiC(001), with two interfaces", "formula": "Hf12C60O80Si88", "method": "A stack is periodic, with two abrupt interfaces on 3C-SiC(001), and has no native oxide, interlayer, hydrogen or fixed charge. Both of the channel's faces end in Si. The insulator has just enough extra anions to take the electrons of the faces' cut bonds. The insulator was melted and quenched between the faces by the learned potential PET-MAD, with every mass set to 25 u, under restraints that keep the channel whole, its back bonds free of anions, the anions apart and the film unpolarised. Then r²SCAN relaxed it for up to about eight steps at one k-point, with the channel's inner planes held, and lined up the two sides by the potentials at their atoms. The insulator's edges are medians over 6 cells of the glass alone, which PET-MAD quenched and r²SCAN relaxed. They are from PBE0 with 1/ε∞ of exact exchange, in one snapshot of PET-MAD's zero-point and 300 K vibrations. The channel's edges are HSE06's at r²SCAN's lattice, with the valence edge raised as spin–orbit coupling raises r²SCAN's. The code is our DFT code, but for the channel's lattice and spin–orbit shift and the glass's ε∞, which are VASP's.", "check_against_measurements": {"summary": "This method failed its check, against internal photoemission from one group on 12 channels and photoemission from seven groups on silicon. Between channels, a change in the insulator's conduction edge over the channel's valence edge was 0.68 eV off (root mean square), where 0.5 was allowed and predicting no change gives 0.70. A change of insulator was 0.69 eV off for electrons, against 0.64, and 0.87 for holes, against 0.92. Without silica, both were about twice as far off as predicting no change. Against internal photoemission, the conduction edges of insulators other than silica lay 0.5 eV too low on silicon, on average, and 0.5 eV too high on germanium. Barriers for holes were 0.7 eV too high on average, and Al₂O₃'s and HfO₂'s on silicon 0.9 to 2.3 eV too high. Nine of the alloy channels weren't compared, SiGe among them. The channel's gap, which the barrier for electrons subtracts, is unchecked, as are the density, the permittivity and the bonds.", "properties": {}}, "caveats": ["The potential feels no long-range field, and it sets where the ions near the interface end up, and so the interface's dipole. Melting eight pairs again in r²SCAN moved their mean barriers by up to 0.7 eV, and the standard errors leave that out.", "A stack has a gap if r²SCAN gives it over 0.3 eV at its one k-point. The others are averaged in, and the mean is unsound if they are the majority.", "By our own rule, a cell is partly crystallised if its cations' strongest Bragg peak is over half a perfect crystal's. Glassy ones have 0.15 to 0.4 of it, and some lie between.", "The hybrid's gaps of these glasses can miss those of real films by about 2 eV either way. Silica's is 9.9 eV against a measured 8.9 (Afanas'ev and Stesmans, 2000)."], "against_photoemission": "This very pair wasn't compared. In the check's SiO₂ on 3C-SiC, the insulator's conduction edge over the channel's valence edge is within 0.1 eV of one group's measured value, and the barrier for holes is 1.09 eV above what follows from that group's gap of the insulator. This design may miss by another amount.", "this_stack": {"electron_barrier_ev": 3.198, "hole_barrier_ev": 2.561, "r2scan_gap_at_one_k_point_ev": 2.603}, "mean_of_all_stacks": {"electron_barrier_ev": 2.93, "hole_barrier_ev": 2.829, "percent_with_a_gap": 100.0}, "partly_crystallised": false, "strongest_bragg_peak_of_the_cations": 0.328, "mean_atom_of_the_channel_faces": {"bonds_to_insulator_anions": 2.0, "bonds_to_insulator_cations": 0.0, "bonds_along_the_face": 0.0, "share_with_under_four_bonds": 0.0}, "largest_force_left_ev_angstrom": 0.046, "quench_ps": 13.8, "structure_from_learned_potential": {"lattice_angstrom": [[8.708, 4.354, 0.0], [-4.354, 8.708, 0.0], [0.0, 0.0, 32.239]], "sites_fractional": [["Si", 0.0027, 0.0119, 0.4044], ["Si", 0.2839, 0.093, 0.4031], ["Si", 0.2031, 0.404, 0.4032], ["Si", 0.4987, 0.5025, 0.4043], ["Si", 0.3721, 0.793, 0.4021], ["Si", 0.656, 0.8831, 0.411], ["Si", 0.6253, 0.231, 0.412], ["Si", 0.9161, 0.3087, 0.4027], ["Si", 0.7938, 0.6016, 0.4047], ["Si", 0.0868, 0.6987, 0.404], ["C", 0.2525, 0.2507, 0.3712], ["C", 0.3404, 0.9485, 0.3698], ["C", 0.4423, 0.6482, 0.3705], ["C", 0.5544, 0.3529, 0.3719], ["C", 0.6439, 0.0538, 0.3795], ["C", 0.7384, 0.7534, 0.3733], ["C", 0.8517, 0.4551, 0.3707], ["C", 0.9525, 0.1548, 0.3698], ["C", 0.0381, 0.8521, 0.3722], ["C", 0.1463, 0.5516, 0.3706], ["Si", 0.1019, 0.2012, 0.3365], ["Si", 0.1922, 0.899, 0.3368], ["Si", 0.2965, 0.5985, 0.3368], ["Si", 0.4039, 0.2994, 0.3381], ["Si", 0.4974, 0.0019, 0.3394], ["Si", 0.5946, 0.6996, 0.3377], ["Si", 0.7018, 0.4013, 0.3374], ["Si", 0.797, 0.0997, 0.3396], ["Si", 0.891, 0.8013, 0.3385], ["Si", 0.9992, 0.5015, 0.3368], ["C", 0.15, 0.05, 0.3039], ["C", 0.45, 0.15, 0.3039], ["C", 0.35, 0.45, 0.3039], ["C", 0.65, 0.55, 0.3039], ["C", 0.55, 0.85, 0.3039], ["C", 0.85, 0.95, 0.3039], ["C", 0.75, 0.25, 0.3039], ["C", 0.05, 0.35, 0.3039], ["C", 0.95, 0.65, 0.3039], ["C", 0.25, 0.75, 0.3039], ["Si", 0.0, 0.0, 0.2701], ["Si", 0.3, 0.1, 0.2701], ["Si", 0.2, 0.4, 0.2701], ["Si", 0.5, 0.5, 0.2701], ["Si", 0.4, 0.8, 0.2701], ["Si", 0.7, 0.9, 0.2701], ["Si", 0.6, 0.2, 0.2701], ["Si", 0.9, 0.3, 0.2701], ["Si", 0.8, 0.6, 0.2701], ["Si", 0.1, 0.7, 0.2701], ["C", 0.25, 0.25, 0.2364], ["C", 0.35, 0.95, 0.2364], ["C", 0.45, 0.65, 0.2364], ["C", 0.55, 0.35, 0.2364], ["C", 0.65, 0.05, 0.2364], ["C", 0.75, 0.75, 0.2364], ["C", 0.85, 0.45, 0.2364], ["C", 0.95, 0.15, 0.2364], ["C", 0.05, 0.85, 0.2364], ["C", 0.15, 0.55, 0.2364], ["Si", 0.1, 0.2, 0.2026], ["Si", 0.2, 0.9, 0.2026], ["Si", 0.3, 0.6, 0.2026], ["Si", 0.4, 0.3, 0.2026], ["Si", 0.5, 1.0, 0.2026], ["Si", 0.6, 0.7, 0.2026], ["Si", 0.7, 0.4, 0.2026], ["Si", 0.8, 0.1, 0.2026], ["Si", 0.9, 0.8, 0.2026], ["Si", 1.0, 0.5, 0.2026], ["C", 0.15, 0.05, 0.1688], ["C", 0.45, 0.15, 0.1688], ["C", 0.35, 0.45, 0.1688], ["C", 0.65, 0.55, 0.1688], ["C", 0.55, 0.85, 0.1688], ["C", 0.85, 0.95, 0.1688], ["C", 0.75, 0.25, 0.1688], ["C", 0.05, 0.35, 0.1688], ["C", 0.95, 0.65, 0.1688], ["C", 0.25, 0.75, 0.1688], ["Si", 0.0, 0.0, 0.1351], ["Si", 0.3, 0.1, 0.1351], ["Si", 0.2, 0.4, 0.1351], ["Si", 0.5, 0.5, 0.1351], ["Si", 0.4, 0.8, 0.1351], ["Si", 0.7, 0.9, 0.1351], ["Si", 0.6, 0.2, 0.1351], ["Si", 0.9, 0.3, 0.1351], ["Si", 0.8, 0.6, 0.1351], ["Si", 0.1, 0.7, 0.1351], ["C", 0.25, 0.25, 0.1013], ["C", 0.35, 0.95, 0.1013], ["C", 0.45, 0.65, 0.1013], ["C", 0.55, 0.35, 0.1013], ["C", 0.65, 0.05, 0.1013], ["C", 0.75, 0.75, 0.1013], ["C", 0.85, 0.45, 0.1013], ["C", 0.95, 0.15, 0.1013], ["C", 0.05, 0.85, 0.1013], ["C", 0.15, 0.55, 0.1013], ["Si", 0.1002, 0.2002, 0.0688], ["Si", 0.1994, 0.8991, 0.0689], ["Si", 0.2967, 0.5979, 0.0667], ["Si", 0.4007, 0.2983, 0.0678], ["Si", 0.5022, 0.9979, 0.0688], ["Si", 0.6011, 0.6987, 0.0681], ["Si", 0.6999, 0.4011, 0.0677], ["Si", 0.7988, 0.1024, 0.0683], ["Si", 0.902, 0.8014, 0.0669], ["Si", 0.0043, 0.5032, 0.0659], ["C", 0.1498, 0.0498, 0.0362], ["C", 0.4542, 0.1459, 0.0355], ["C", 0.3471, 0.4462, 0.0313], ["C", 0.6505, 0.5512, 0.0333], ["C", 0.5531, 0.8483, 0.0349], ["C", 0.8483, 0.9548, 0.0348], ["C", 0.7501, 0.2521, 0.0342], ["C", 0.053, 0.3482, 0.0338], ["C", 0.959, 0.6554, 0.0298], ["C", 0.2491, 0.7514, 0.0344], ["Si", 0.9953, 0.0174, 0.0033], ["Si", 0.3066, 0.0819, 0.0047], ["Si", 0.2063, 0.362, 0.999], ["Si", 0.5018, 0.4964, 0.0005], ["Si", 0.4031, 0.7961, 0.0041], ["Si", 0.701, 0.9017, 0.0017], ["Si", 0.601, 0.1984, 0.0018], ["Si", 0.899, 0.3067, 0.0016], ["Si", 0.802, 0.6041, 0.0005], ["Si", 0.1059, 0.7366, 0.9944], ["O", 0.7457, 0.7925, 0.5768], ["O", 0.0314, 0.5694, 0.8054], ["O", 0.7221, 0.868, 0.457], ["Si", 0.0129, 0.5661, 0.5639], ["O", 0.9991, 0.6857, 0.6825], ["Si", 0.2169, 0.3549, 0.5447], ["O", 0.7322, 0.6786, 0.6501], ["O", 0.9385, 0.9864, 0.5916], ["O", 0.5514, 0.3471, 0.9782], ["O", 0.6896, 0.7923, 0.8152], ["O", 0.6519, 0.323, 0.5371], ["O", 0.0949, 0.2469, 0.5555], ["Si", 0.7496, 0.4154, 0.5667], ["O", 0.7436, 0.5267, 0.794], ["O", 0.3734, 0.1128, 0.444], ["O", 0.5255, 0.6668, 0.8759], ["Si", 0.3882, 0.0709, 0.7841], ["Si", 0.6315, 0.1975, 0.8232], ["O", 0.2058, 0.7592, 0.7559], ["O", 0.9886, 0.2219, 0.752], ["O", 0.942, 0.9672, 0.7734], ["O", 0.6133, 0.0866, 0.5804], ["O", 0.0396, 0.8828, 0.9769], ["O", 0.1532, 0.4244, 0.9558], ["O", 0.8619, 0.7137, 0.751], ["O", 0.0338, 0.2972, 0.8257], ["O", 0.6942, 0.4112, 0.6984], ["O", 0.8186, 0.3033, 0.5977], ["Hf", 0.4068, 0.7733, 0.7515], ["O", 0.262, 0.4285, 0.8251], ["O", 0.0895, 0.4991, 0.8836], ["O", 0.9067, 0.8876, 0.5159], ["O", 0.7412, 0.0906, 0.5074], ["O", 0.9419, 0.6499, 0.4284], ["Hf", 0.9854, 0.1793, 0.6029], ["O", 0.1451, 0.5067, 0.5395], ["O", 0.2645, 0.2171, 0.9784], ["O", 0.5836, 0.3416, 0.8433], ["O", 0.6459, 0.553, 0.428], ["O", 0.1553, 0.201, 0.6411], ["Hf", 0.3422, 0.3578, 0.6452], ["O", 0.7496, 0.7539, 0.9778], ["O", 0.3846, 0.0231, 0.6288], ["O", 0.452, 0.652, 0.976], ["O", 0.9128, 0.2187, 0.6658], ["O", 0.6525, 0.5327, 0.5871], ["Si", 0.1003, 0.6039, 0.6508], ["O", 0.4739, 0.1288, 0.5172], ["Si", 0.7223, 0.6867, 0.779], ["O", 0.5213, 0.2469, 0.644], ["Si", 0.1904, 0.2703, 0.835], ["O", 0.1462, 0.0457, 0.4262], ["O", 0.849, 0.4533, 0.9782], ["O", 0.4242, 0.9182, 0.8053], ["O", 0.7885, 0.21, 0.8022], ["O", 0.3179, 0.366, 0.585], ["O", 0.5466, 0.2836, 0.4547], ["Hf", 0.0329, 0.8265, 0.7344], ["O", 0.6503, 0.0498, 0.9785], ["O", 0.8743, 0.5, 0.5443], ["O", 0.6486, 0.0333, 0.6574], ["O", 0.503, 0.8401, 0.4289], ["Hf", 0.0697, 0.2974, 0.698], ["O", 0.2273, 0.6959, 0.6334], ["O", 0.2786, 0.2401, 0.7036], ["O", 0.3542, 0.4843, 0.9026], ["O", 0.2156, 0.2584, 0.8854], ["Si", 0.5371, 0.0846, 0.6246], ["O", 0.1673, 0.4673, 0.6735], ["Hf", 0.7857, 0.5895, 0.7007], ["O", 0.3481, 0.4549, 0.4268], ["O", 0.7805, 0.2669, 0.4291], ["Hf", 0.5492, 0.8771, 0.8536], ["Hf", 0.7144, 0.2162, 0.6808], ["O", 0.2432, 0.6859, 0.8529], ["Si", 0.8975, 0.8521, 0.5648], ["O", 0.6204, 0.6937, 0.7377], ["Hf", 0.916, 0.4108, 0.7857], ["Si", 0.8193, 0.9702, 0.4828], ["Si", 0.4145, 0.22, 0.48], ["Hf", 0.3353, 0.7057, 0.9086], ["O", 0.7484, 0.1093, 0.7313], ["O", 0.2314, 0.7466, 0.428], ["O", 0.1849, 0.6909, 0.9526], ["Si", 0.147, 0.5585, 0.8395], ["O", 0.9093, 0.0277, 0.4451], ["O", 0.9486, 0.1605, 0.9783], ["O", 0.2981, 0.3166, 0.5012], ["O", 0.5217, 0.1674, 0.7856], ["O", 0.3628, 0.004, 0.7387], ["O", 0.0111, 0.7311, 0.5674], ["Hf", 0.4664, 0.5086, 0.841], ["Si", 0.2043, 0.4085, 0.9082], ["O", 0.3539, 0.9397, 0.9804], ["O", 0.4994, 0.7423, 0.6124], ["Si", 0.657, 0.6882, 0.6058], ["O", 0.3909, 0.795, 0.6885], ["O", 0.0173, 0.5256, 0.6136], ["Si", 0.869, 0.1108, 0.7649], ["O", 0.95, 0.4558, 0.7257], ["O", 0.2653, 0.15, 0.8087], ["O", 0.0971, 0.9701, 0.695], ["O", 0.0594, 0.3543, 0.4277], ["Hf", 0.2758, 0.0434, 0.681], ["O", 0.4096, 0.8869, 0.8987], ["Si", 0.39, 0.6939, 0.648], ["O", 0.6271, 0.0669, 0.8542], ["O", 0.4422, 0.6195, 0.7916], ["O", 0.4263, 0.5354, 0.6592], ["Si", 0.6237, 0.1588, 0.5359]]}, "structure_after_r2scan": {"lattice_angstrom": [[8.708, 4.354, 0.0], [-4.354, 8.708, 0.0], [0.0, 0.0, 32.239]], "sites_fractional": [["Si", 0.0078, 0.0093, 0.4042], ["Si", 0.2889, 0.0924, 0.402], ["Si", 0.2054, 0.4026, 0.4029], ["Si", 0.5001, 0.5014, 0.4039], ["Si", 0.3743, 0.7929, 0.4014], ["Si", 0.6591, 0.8821, 0.4103], ["Si", 0.6288, 0.2273, 0.4111], ["Si", 0.9185, 0.307, 0.4022], ["Si", 0.7956, 0.6008, 0.404], ["Si", 0.089, 0.6982, 0.4032], ["C", 0.2547, 0.2501, 0.3708], ["C", 0.3421, 0.9477, 0.369], ["C", 0.4435, 0.6472, 0.3702], ["C", 0.5555, 0.3513, 0.3719], ["C", 0.6462, 0.0526, 0.3792], ["C", 0.7403, 0.7528, 0.3729], ["C", 0.8528, 0.4536, 0.3706], ["C", 0.9542, 0.1525, 0.37], ["C", 0.0409, 0.8517, 0.3717], ["C", 0.1479, 0.5505, 0.3704], ["Si", 0.1029, 0.2005, 0.3367], ["Si", 0.1935, 0.8993, 0.3366], ["Si", 0.2974, 0.5983, 0.3368], ["Si", 0.405, 0.2996, 0.338], ["Si", 0.4989, 0.0012, 0.3393], ["Si", 0.5956, 0.6995, 0.3377], ["Si", 0.7024, 0.4009, 0.3375], ["Si", 0.7983, 0.0994, 0.3397], ["Si", 0.8925, 0.8013, 0.3384], ["Si", 1.0, 0.5012, 0.3369], ["C", 0.15, 0.05, 0.3039], ["C", 0.45, 0.15, 0.3039], ["C", 0.35, 0.45, 0.3039], ["C", 0.65, 0.55, 0.3039], ["C", 0.55, 0.85, 0.3039], ["C", 0.85, 0.95, 0.3039], ["C", 0.75, 0.25, 0.3039], ["C", 0.05, 0.35, 0.3039], ["C", 0.95, 0.65, 0.3039], ["C", 0.25, 0.75, 0.3039], ["Si", 0.0, 0.0, 0.2701], ["Si", 0.3, 0.1, 0.2701], ["Si", 0.2, 0.4, 0.2701], ["Si", 0.5, 0.5, 0.2701], ["Si", 0.4, 0.8, 0.2701], ["Si", 0.7, 0.9, 0.2701], ["Si", 0.6, 0.2, 0.2701], ["Si", 0.9, 0.3, 0.2701], ["Si", 0.8, 0.6, 0.2701], ["Si", 0.1, 0.7, 0.2701], ["C", 0.25, 0.25, 0.2364], ["C", 0.35, 0.95, 0.2364], ["C", 0.45, 0.65, 0.2364], ["C", 0.55, 0.35, 0.2364], ["C", 0.65, 0.05, 0.2364], ["C", 0.75, 0.75, 0.2364], ["C", 0.85, 0.45, 0.2364], ["C", 0.95, 0.15, 0.2364], ["C", 0.05, 0.85, 0.2364], ["C", 0.15, 0.55, 0.2364], ["Si", 0.1, 0.2, 0.2026], ["Si", 0.2, 0.9, 0.2026], ["Si", 0.3, 0.6, 0.2026], ["Si", 0.4, 0.3, 0.2026], ["Si", 0.5, 1.0, 0.2026], ["Si", 0.6, 0.7, 0.2026], ["Si", 0.7, 0.4, 0.2026], ["Si", 0.8, 0.1, 0.2026], ["Si", 0.9, 0.8, 0.2026], ["Si", 1.0, 0.5, 0.2026], ["C", 0.15, 0.05, 0.1688], ["C", 0.45, 0.15, 0.1688], ["C", 0.35, 0.45, 0.1688], ["C", 0.65, 0.55, 0.1688], ["C", 0.55, 0.85, 0.1688], ["C", 0.85, 0.95, 0.1688], ["C", 0.75, 0.25, 0.1688], ["C", 0.05, 0.35, 0.1688], ["C", 0.95, 0.65, 0.1688], ["C", 0.25, 0.75, 0.1688], ["Si", 0.0, 0.0, 0.1351], ["Si", 0.3, 0.1, 0.1351], ["Si", 0.2, 0.4, 0.1351], ["Si", 0.5, 0.5, 0.1351], ["Si", 0.4, 0.8, 0.1351], ["Si", 0.7, 0.9, 0.1351], ["Si", 0.6, 0.2, 0.1351], ["Si", 0.9, 0.3, 0.1351], ["Si", 0.8, 0.6, 0.1351], ["Si", 0.1, 0.7, 0.1351], ["C", 0.25, 0.25, 0.1013], ["C", 0.35, 0.95, 0.1013], ["C", 0.45, 0.65, 0.1013], ["C", 0.55, 0.35, 0.1013], ["C", 0.65, 0.05, 0.1013], ["C", 0.75, 0.75, 0.1013], ["C", 0.85, 0.45, 0.1013], ["C", 0.95, 0.15, 0.1013], ["C", 0.05, 0.85, 0.1013], ["C", 0.15, 0.55, 0.1013], ["Si", 0.1004, 0.199, 0.0687], ["Si", 0.1995, 0.8982, 0.0685], ["Si", 0.2973, 0.5979, 0.0666], ["Si", 0.4011, 0.2971, 0.0677], ["Si", 0.5026, 0.9971, 0.0686], ["Si", 0.6013, 0.6981, 0.0679], ["Si", 0.7006, 0.4001, 0.0676], ["Si", 0.7994, 0.1012, 0.068], ["Si", 0.9028, 0.8006, 0.0664], ["Si", 0.0042, 0.5026, 0.0659], ["C", 0.1503, 0.0487, 0.0358], ["C", 0.4549, 0.1447, 0.0354], ["C", 0.3478, 0.4454, 0.0316], ["C", 0.6513, 0.5502, 0.0332], ["C", 0.5537, 0.8473, 0.0345], ["C", 0.8493, 0.9536, 0.0343], ["C", 0.7509, 0.2508, 0.034], ["C", 0.0528, 0.3473, 0.034], ["C", 0.96, 0.6543, 0.0294], ["C", 0.2501, 0.7504, 0.0337], ["Si", 0.9968, 0.0152, 0.0025], ["Si", 0.3076, 0.0811, 0.0046], ["Si", 0.2065, 0.3618, 0.0001], ["Si", 0.5032, 0.4925, 0.0008], ["Si", 0.4037, 0.7966, 0.0034], ["Si", 0.7018, 0.9006, 0.0014], ["Si", 0.602, 0.1962, 0.0017], ["Si", 0.9, 0.3051, 0.0013], ["Si", 0.8029, 0.6027, 0.0002], ["Si", 0.1087, 0.7344, 0.9932], ["O", 0.7731, 0.7442, 0.5792], ["O", 0.0817, 0.5124, 0.8019], ["O", 0.7226, 0.8626, 0.4565], ["Si", 0.036, 0.5224, 0.5665], ["O", 0.0391, 0.6358, 0.6883], ["Si", 0.2434, 0.3144, 0.549], ["O", 0.7744, 0.6514, 0.6559], ["O", 0.972, 0.937, 0.5898], ["O", 0.5527, 0.3446, 0.9782], ["O", 0.7247, 0.7338, 0.8205], ["O", 0.6682, 0.2825, 0.5462], ["O", 0.123, 0.2042, 0.5598], ["Si", 0.7788, 0.363, 0.5749], ["O", 0.7855, 0.4699, 0.7987], ["O", 0.3851, 0.1041, 0.4418], ["O", 0.5538, 0.6221, 0.8825], ["Si", 0.4274, 0.0184, 0.7905], ["Si", 0.6694, 0.1485, 0.8283], ["O", 0.2441, 0.7128, 0.7615], ["O", 0.0262, 0.1669, 0.7549], ["O", 0.9616, 0.9167, 0.7731], ["O", 0.6172, 0.0302, 0.5791], ["O", 0.0416, 0.8806, 0.9759], ["O", 0.1535, 0.4178, 0.9557], ["O", 0.8999, 0.659, 0.7562], ["O", 0.0733, 0.2422, 0.828], ["O", 0.7317, 0.3709, 0.6923], ["O", 0.8447, 0.2442, 0.6051], ["Hf", 0.4448, 0.7186, 0.7583], ["O", 0.3029, 0.3746, 0.8294], ["O", 0.1148, 0.4569, 0.8814], ["O", 0.91, 0.8466, 0.5144], ["O", 0.7695, 0.0685, 0.5112], ["O", 0.9437, 0.6501, 0.4272], ["Hf", 0.0242, 0.1224, 0.6066], ["O", 0.1719, 0.4647, 0.5441], ["O", 0.2667, 0.2176, 0.9789], ["O", 0.62, 0.2917, 0.849], ["O", 0.6478, 0.5517, 0.427], ["O", 0.1995, 0.1386, 0.6437], ["Hf", 0.3762, 0.304, 0.6484], ["O", 0.7495, 0.7523, 0.9771], ["O", 0.4281, 0.9535, 0.6369], ["O", 0.4534, 0.6476, 0.9759], ["O", 0.9601, 0.1625, 0.6682], ["O", 0.6954, 0.4849, 0.5974], ["Si", 0.1346, 0.558, 0.6544], ["O", 0.5007, 0.0961, 0.5133], ["Si", 0.7612, 0.6294, 0.7841], ["O", 0.5514, 0.1883, 0.6455], ["Si", 0.2274, 0.2192, 0.8409], ["O", 0.1508, 0.0496, 0.4251], ["O", 0.8498, 0.4519, 0.9778], ["O", 0.4681, 0.8653, 0.8104], ["O", 0.8227, 0.159, 0.8048], ["O", 0.3473, 0.32, 0.5884], ["O", 0.5553, 0.276, 0.4551], ["Hf", 0.0693, 0.7739, 0.7392], ["O", 0.6509, 0.0483, 0.9781], ["O", 0.9028, 0.4387, 0.5496], ["O", 0.7043, 0.9872, 0.6536], ["O", 0.5059, 0.8392, 0.4275], ["Hf", 0.1077, 0.2446, 0.7016], ["O", 0.2643, 0.6484, 0.6384], ["O", 0.3156, 0.1932, 0.7068], ["O", 0.3722, 0.4494, 0.9079], ["O", 0.2395, 0.2197, 0.8919], ["Si", 0.5721, 0.0259, 0.6269], ["O", 0.1944, 0.412, 0.6726], ["Hf", 0.8217, 0.5439, 0.7039], ["O", 0.3505, 0.4523, 0.4264], ["O", 0.7844, 0.2613, 0.4283], ["Hf", 0.5906, 0.8264, 0.8597], ["Hf", 0.7566, 0.1755, 0.6767], ["O", 0.2784, 0.6391, 0.853], ["Si", 0.9189, 0.8065, 0.563], ["O", 0.6585, 0.6358, 0.743], ["Hf", 0.9562, 0.356, 0.7883], ["Si", 0.8319, 0.9467, 0.4834], ["Si", 0.4335, 0.1976, 0.4801], ["Hf", 0.3518, 0.6726, 0.9112], ["O", 0.7816, 0.0819, 0.7304], ["O", 0.2334, 0.7464, 0.4268], ["O", 0.1888, 0.6857, 0.9515], ["Si", 0.1877, 0.5093, 0.8388], ["O", 0.9205, 0.0086, 0.4462], ["O", 0.9499, 0.1591, 0.9779], ["O", 0.3187, 0.2854, 0.5044], ["O", 0.5596, 0.1164, 0.791], ["O", 0.3978, 0.9576, 0.7447], ["O", 0.0324, 0.6859, 0.5614], ["Hf", 0.5014, 0.4599, 0.8485], ["Si", 0.2208, 0.3746, 0.9116], ["O", 0.3547, 0.9402, 0.9797], ["O", 0.5353, 0.691, 0.6185], ["Si", 0.695, 0.6448, 0.6123], ["O", 0.4309, 0.7352, 0.6956], ["O", 0.0391, 0.5001, 0.6168], ["Si", 0.8966, 0.0645, 0.7656], ["O", 0.9808, 0.3989, 0.7278], ["O", 0.3074, 0.0949, 0.8174], ["O", 0.137, 0.9143, 0.6994], ["O", 0.0615, 0.3536, 0.4269], ["Hf", 0.3136, 0.9918, 0.6864], ["O", 0.4375, 0.8476, 0.9005], ["Si", 0.4264, 0.6412, 0.6538], ["O", 0.669, 0.0164, 0.8589], ["O", 0.4805, 0.5622, 0.7975], ["O", 0.4579, 0.4807, 0.6634], ["Si", 0.641, 0.1206, 0.5383]]}, "definitions": "The barrier for holes is the channel's valence edge less the insulator's, and that for electrons is the insulator's conduction edge less the channel's. By our own rule, the glass's valence edge passes over one filled level for every 20 anions, which in oxides usually puts it 0.2 to 0.7 eV under the highest, and with nitrogen can put it further. Its conduction edge passes over up to as many empty levels that are spread over fewer than ten atoms.", "run_times": ["r²SCAN and HSE06 on the channel's crystal in our DFT code (8 atoms): 9 s on 16 vCPUs (AMD EPYC).", "melt, quench and vibrations of the glass with PET-MAD, 6 runs (105 atoms): 2,410 to 2,754 s each on 4 vCPUs (AMD EPYC).", "r²SCAN relaxation of the glass in our DFT code, 6 runs (105 atoms): 123 to 707 s each on 16 vCPUs (AMD EPYC, Intel Xeon).", "levels of the glass in our DFT code, once with HSE06 and twice with dielectric-dependent PBE0, 6 runs (105 atoms): 325 to 522 s each on 16 vCPUs (AMD EPYC).", "melt and quench of the insulator on the channel with PET-MAD, 10 runs (240 atoms): 622 to 1,269 s each on 16 vCPUs (AMD EPYC, Intel Xeon).", "r²SCAN relaxation of the stack in our DFT code, 10 runs (240 atoms): 90 to 323 s each on 16 vCPUs (AMD EPYC, Intel Xeon)."]}